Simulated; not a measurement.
{"formula": "Sr2Cr3As2O2", "space_group": "I4/mmm", "property": "surface energy and work function", "of": {"face": "(1 1 4)", "terminations": ["Cr, with SrAs at 0.83 Å beneath it as cut", "SrAs, with Cr2O2 at 0.39 Å beneath it as cut"]}, "method": {"name": "r²SCAN on a slab", "program": "dft", "known_error": "In our r²SCAN tests on four faces of Fe and Ni, work functions were 0.25 to 1.0 eV too low, and Fe's mean surface energy matched measurement; other magnets' are untested."}, "notes": ["The slab was started in the crystal's magnetic order, and no other was tried at the face.", "The surface stress is rough: in our test on one face of a metal, it went from 0.8 to 1.9 N/m with the mesh and the thickness.", "The moments are sizes, for each element's outermost atoms, however deep those lie. Each is within a sphere whose radius is about 0.4 of its atom's shortest bond, so a change in that bond at the face changes the value by that alone.", "The slab's two sides differ, so its energy and stress are their means, and any pair of numbers is in the order of the terminations.", "The slab is bare and stoichiometric. A learned potential (PET-OMat) chose its cut and starting positions, from which r²SCAN relaxed it, with its middle held. A reconstruction may have been missed, and no other thickness was tried.", "The remaining notes are on the crystal's structure and ground state.", "r²SCAN can give a metal moments that are too large, or that the real one lacks, and can choose the wrong order.", "r²SCAN's large moments on Cr made several metals' volumes over 5% too large in our tests."], "structure": {"cell": {"a": 4.043, "c": 18.728}, "sites": [["Sr", "4e", 0, 0, 0.4118], ["Cr", "2a", 0, 0, 0], ["Cr", "4d", 0, 0.5, 0.25], ["As", "4e", 0, 0, 0.1678], ["O", "4c", 0, 0.5, 0]], "relaxed_in": "r²SCAN", "starting_structure": "a calculated one from the Open Quantum Materials Database", "slab": {"atoms": 90, "thickness_A": 12.2, "surface_cell": {"a": 5.72, "b": 21.94, "gamma": 90.1}}}, "values": {"mean_surface_energy_J_per_m2": 1.23, "work_function_eV": [3.76, 3.39], "mean_tensile_surface_stress_averaged_over_directions_N_per_m": 0.2, "outer_atoms_move_out_from_slab_middle_A": [{"Cr": -0.44}, {"Sr": -0.01, "As": -0.11}], "moment_within_spheres_of_topmost_atoms_μB": [{"Cr": 3.06}, {"Cr": 3.27}], "their_moment_within_spheres_in_the_crystal_μB": [{"Cr": 2.76}, {"Cr": 3.13}]}, "ground_state": {"method": "r²SCAN", "program": "dft", "energy_above_hull_meV_per_atom": 0, "magnetic_order": "antiferromagnetic"}, "notes_on_the_results": {"notes": ["The cut breaks 6.4 Cr–As (2.54 Å), 6.4 Sr–As (3.22 Å), 6.4 Sr–O (2.61 Å), 3.2 Cr–Cr (2.86 Å) and 3.2 Cr–O (2.02 Å) bonds per nm², besides 1.6 Cr–As (3.14 Å) contacts, for the two new faces together.", "Another cut of this face gives 1.2 J/m²."]}, "run_times": {"this_property": ["The learned potential PET-OMat, first guess at the structure, which DFT may not use (18 atoms): 11 s on 4 vCPUs (AMD EPYC).", "The learned potential PET-OMat, screening and relaxations of candidate slabs, 5 runs: from 9 s (at most 96 atoms) to 2.0 min (at most 96 atoms, 12 faces) on 16 vCPUs, summing to 6.2 min.", "r²SCAN relaxation in a fixed cell, 2 runs (14 k-points, spin-polarised, cell with vacuum): 13 min (90 atoms, 9 steps) and 15 min (108 atoms, 10 steps) on 32 vCPUs (AMD EPYC).", "r²SCAN relaxation in a fixed cell, 2 runs (90 atoms, 14 k-points, spin-polarised, cell with vacuum, 8 steps): 12 to 15 min each on 16 vCPUs (AMD EPYC).", "r²SCAN single point, 7 runs (spin-polarised): from 77 s (18 atoms, 720 k-points) to 15 min (108 atoms, 20 k-points, cell with vacuum) on 16 vCPUs (AMD EPYC), summing to 66 min.", "Together these used 41 vCPU-hours.", "These runs were for 4 cuts of its faces together."]}}